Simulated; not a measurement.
{"formula": "Ca2CrO4", "space_group": "Pna2_1", "property": "magnetic ground state among collinear orders", "method": {"name": "r²SCAN+U (U = 1 eV on Cr)", "program": "dft", "known_error": "On oxides and halides with a U in our tests, it told rightly whether a magnet has a net moment or is an antiferromagnet in 158 of 184, missed measured ordered moments by 0.3 μB on average, and gave an order to 10 of 11 that really have none. Its competing phases and elements may have used any of our builds. Put on one zero, their energies agreed within 0.13 meV per atom in nine of ten, but about one magnetic run in fifty ended in another state."}, "notes": ["The moments are spins alone, and a site's is that within a sphere whose radius is about 0.4 of its atom's shortest bond.", "A label such as Cr1 counts that element's sites, in the structure's order.", "In our tests on oxides, the gap in r²SCAN with a U missed measured ones by 0.5 eV on average, and was about as often too wide as too narrow."], "caution": "Some of these results are doubtful; see the notes after them.", "structure": {"cell": {"a": 13.413, "b": 5.565, "c": 9.572}, "sites": [["Ca", "4a", 0.0481, 0.2228, 0], ["Ca", "4a", 0.1201, 0.1827, 0.3551], ["Ca", "4a", 0.1288, 0.7267, 0.7774], ["Ca", "4a", 0.2031, 0.6769, 0.1274], ["Cr", "4a", 0.0294, 0.2772, 0.6449], ["Cr", "4a", 0.2264, 0.6758, 0.4899], ["O", "4a", 0.0169, 0.0613, 0.7749], ["O", "4a", 0.0272, 0.457, 0.2128], ["O", "4a", 0.0474, 0.7832, 1.0001], ["O", "4a", 0.1217, 0.8568, 0.5307], ["O", "4a", 0.1474, 0.3736, 0.5796], ["O", "4a", 0.1911, 0.115, 0.1317], ["O", "4a", 0.1988, 0.4394, 0.9256], ["O", "4a", 0.2409, 0.4922, 0.3386]], "relaxed_in": "r²SCAN+U (U = 1 eV on Cr)", "starting_structure": "a calculated one from the Materials Project"}, "values": {"magnetic_order": "ferrimagnetic", "kind_of_order_is_decided_in_this_method": false, "net_moment_μB_per_formula_unit": 0.0, "site_moments_μB": {"Cr1": 1.48, "Cr2": -1.55, "O2": 0.03}, "list_of_orders": [{"order": "the ground state's order (spins opposed in all of the Cr1–Cr2 pairs at 3.75 Å, all at 4.69 Å and all at 4.77 Å)", "energy_meV_per_magnetic_atom": -1.7}, {"order": "spins opposed in all of the Cr1–Cr2 pairs at 3.75 Å, none at 4.69 Å and none at 4.77 Å", "energy_meV_per_magnetic_atom": -1.3}, {"order": "spins opposed in 3/4 of the Cr1–Cr2 pairs at 3.75 Å, 3/4 at 4.69 Å and 3/4 at 4.77 Å", "energy_meV_per_magnetic_atom": -1.3}, {"order": "spins opposed in 3/4 of the Cr1–Cr2 pairs at 3.75 Å, 1/4 at 4.69 Å and 1/4 at 4.77 Å", "energy_meV_per_magnetic_atom": -1.1}, {"order": "parallel spins", "energy_meV_per_magnetic_atom": 0}]}, "ground_state": {"method": "r²SCAN+U", "program": "dft", "energy_above_hull_meV_per_atom": 28}, "notes_on_the_results": {"notes": ["By their coarse meshes of k-points, the list's energies can be several meV off.", "The magnetic order is undecided, since the lowest states are too close to rank with confidence. One of them has a net moment of 0.5 μB per formula unit, and the values are for another. Spins are opposed in all of the Cr1–Cr2 pairs at 3.75 Å and in all at 4.51 Å. The pairs that O bridges at over 140° are Cr–O–Cr at 3.75 Å (144°), all opposed.", "This is the lowest state found from 46 collinear starts. The list's distances and energies, per Cr, are from rougher runs with fewer k-points, on the structure relaxed from parallel spins. With the full k-points, and relaxed only where that promised a gain, this state lies 1.7 meV per Cr below parallel spins. Relaxing this order promised next to no gain, so its structure is the one to which the parallel start relaxed. In the rougher runs, an opposed order at −1.3 meV per Cr has a gap in r²SCAN+U that is 0.14 eV wider than parallel spins'. The list leaves out further states, from −1.0 up.", "The electrons with a U may settle in several states, and this is the lowest that a search found in this cell."]}}